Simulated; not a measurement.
{"formula": "Ca5Cu2Zn", "space_group": "I4/mcm", "property": "optical response and colour of a metal", "method": {"name": "r²SCAN", "program": "dft", "known_error": "In our tests on 21 metals, its reflectance near 633 nm missed the measured one by 4 percentage points in the median, but by 19 to 28 in copper, TiN and AuAl₂, and in an earlier test by 38 in VN."}, "notes": ["The spectrum is that of independent particles, without local fields or spin–orbit coupling. The free electrons' damping isn't calculated, but taken as 0.1 eV. The transitions between bands are smeared by 0.1 eV, and their lifetimes, which would smooth peaks and dips, are left out.", "A reflectance is a flat surface's at normal incidence, and the colour is that of its mirror reflection in daylight. They and ε are means over polarisations. The film is free-standing and has that mean ε, and the sunlight is AM1.5G. The sphere is far smaller than the wavelength, and a value for a range is a mean over photon energy.", "r²SCAN puts the filled d bands of Cu too high, so any transitions from them begin too low, in a true metal by some tenths of an eV.", "The lowest plasmon is taken as the first energy at which ε₁ rises through zero with an ε₂ under 2, or under 5 if that zero is sharp. The strongest peak of energy loss can lie far higher. Over 8 eV ε₁ often grazes zero, so the plasmon can be many eV wide, and another zero could have counted. Its energy hasn't been tested against measurement."], "structure": {"cell": {"a": 7.781, "c": 14.647}, "sites": [["Ca", "4c", 0, 0, 0], ["Ca", "16l", 0.171, 0.671, 0.1419], ["Cu", "8h", 0.389, 0.889, 0], ["Zn", "4a", 0, 0, 0.25]], "relaxed_in": "r²SCAN", "starting_structure": "a calculated one from the Alexandria database"}, "values": {"unscreened_plasma_energy_of_free_electrons_eV": 3.23, "least_unscreened_plasma_energy_over_polarisations_eV": 2.96, "polarisation_of_plasmon_and_onset": "across c", "lowest_plasmon_eV": 10.21, "interband_onset_eV": null, "reflectance_percent": {"450 nm": 67, "550 nm": 71, "633 nm": 72, "650 nm": 72}, "permittivity_at_633_nm": {"ε1": -11, "ε2": 8.7}, "interband_ε2": {"0.5 eV": 68, "0.75 eV": 47, "1 eV": 40, "1.25 eV": 21, "1.5 eV": 15, "2 eV": 8.1, "3 eV": 2.9, "5 eV": 3.2}, "plasmonic_quality_−ε1/ε2_at_633_nm": 1.3, "colour_CIELAB": {"L*": 88, "a*": -1, "b*": 4, "C*": 4}, "sunlight_absorbed_by_an_opaque_piece_percent": 28, "daylight_through_a_10_nm_film_percent": 47, "width_of_hyperbolic_range_eV": 0.0, "absorption_of_a_small_sphere_in_water_um2_per_um3": {"400 to 700 nm": 49, "700 to 1350 nm": 4.7}, "mean_interband_ε2_from_800_to_2500_nm": 36}, "ground_state": {"method": "r²SCAN", "program": "dft", "energy_above_hull_meV_per_atom": 3, "magnetic_order": "none"}, "notes_on_the_results": {"notes": ["The free electrons' plasma energy is 3.23 eV (3.4 across c and 3.0 along c). The plasmon is given for light polarised across c, where the crystal conducts best. That polarisation's ε₁ first rises through zero at 4.52 eV, but with an ε₂ of 2.5 that is too damped to count as a plasmon. With such a loss a zero counts only if its width is under a fifth of its energy, and this one's width is 4.27 eV. The lowest zero that is sharp, or has little loss, is the plasmon at 10.21 eV.", "Up to 8 eV, the mean ε₂ of the transitions between bands has a local peak of 3.4 at 5.2 eV. For light polarised across c, the ε₂ of the transitions between bands is already over 1 at 0.3 eV, the lowest energy that is looked at, so no onset is given. A clear window, in which it stays under 1 just above the plasmon, is looked for only where the plasmon lies under 5 eV.", "Between 0.5 and 5 eV, a small sphere of it in water absorbs with its most prominent peak at 2.91 eV, where its cross-section for each volume is 108 μm² per μm³ and ε is −3.1 + 2.6i for the polarisation that absorbs most. The sphere's plasmon needs ε₁ near −3.5 and a small ε₂.", "From 4.97 eV to 5.13 eV, ε₁ is negative for one polarisation and positive for another, and that is the widest of several such stretches. But to count as hyperbolic it has to be larger in size than ε₂ in both, and no such range is 0.05 eV wide. Within that stretch it comes nearest at 5.04 eV, where ε is 0.09 + 3.1i across c and −0.23 + 3.6i along c."]}, "run_times": {"this_property": ["r²SCAN single point with independent-particle optics (16 atoms, 147 k-points, 272 bands, k·p interpolation between the k-points): 2.7 min on 4 vCPUs (AMD EPYC)."]}}